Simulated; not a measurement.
{"formula": "Ba3Te2", "space_group": "R-3m", "property": "Bader charges", "method": {"name": "r²SCAN+rVV10, with Bader's analysis of the density", "program": "our DFT code", "known_error": "In our tests on over 100 crystals, our DFT code's and VASP's mean charges of an element differed by 0.01 e in the median, and by about 0.3 e at most, in perchlorates, where our DFT code's match a calculation with all the electrons."}, "notes": ["Sites are numbered by element in the order of the structure's list, and are given only where an element's atoms differ by 0.05 e or more.", "A range is over the atoms of one site, which the magnetic order or its distortion makes unlike.", "A Bader charge is not an oxidation state: in a salt it's usually smaller, and in an alloy it also counts how the atoms share the space.", "Our own script averages the atoms' charges, and gives any maximum of the density on a bond between two like atoms of a non-metal or metalloid to those atoms.", "Electrons between the atoms, as in an electride, count as an atom's unless the density has a maximum there.", "The values leave out spin–orbit coupling.", "The remaining notes are on the crystal's structure and ground state.", "r²SCAN+rVV10 can give a metal moments that are too large, or that the real one lacks, and can choose the wrong order."], "caution": "The crystal's structure or ground state is in some doubt; see the notes after the results.", "structure": {"cell": {"a": 4.891, "c": 36.532}, "sites": [["Ba", "3a", 0, 0, 0], ["Ba", "6c", 0, 0, 0.2213], ["Te", "6c", 0, 0, 0.3897]], "relaxed_in": "r²SCAN+rVV10", "starting_structure": "a calculated one from the Alexandria database"}, "values": {"mean_charges_e": {"Ba": 1.05, "Te": -1.46}, "charges_of_unlike_sites_e": {"Ba1": 1.39, "Ba2": {"from": 0.78, "to": 0.98}}, "mean_basin_volumes_Å3": {"Ba": 43.7, "Te": 56.6}, "electrons_outside_the_atoms_per_formula_unit": 0.23}, "ground_state": {"method": "r²SCAN+rVV10", "program": "our DFT code", "energy_above_hull_meV_per_atom": 60, "magnetic_order": "ferrimagnetic", "kind_of_order_is_decided_in_this_method": false}, "notes_on_the_results": {"notes": ["The density has maxima away from the nuclei, whose 0.23 electrons per formula unit belong to no atom.", "The basins leave out 3% of the cell, where the density is under 0.001 electrons per bohr³ or belongs to no atom.", "The remaining notes are on the crystal's structure and ground state.", "The magnetic order is undecided, since the states that were compared may fill their orbitals differently."]}, "run_times": {"this_property": ["Our DFT code, r²SCAN+rVV10 single point with Bader charges (5 atoms, 432 k-points, spin-polarised): 65 s on 16 vCPUs (AMD EPYC)."]}}